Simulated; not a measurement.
{"formula": "BaLaAu", "space_group": "I4mm", "property": "electric field gradients and quadrupole couplings", "method": {"name": "r²SCAN", "program": "dft", "known_error": "In our tests on 74 crystals, 83 quadrupole couplings of various elements lay typically 10% from the measured ones, and within 25% four times in five, though small ones can be far off."}, "notes": ["The gradients are for atoms at rest. Vzz is the tensor's principal value of largest size. A coupling is the size of eQVzz/h, for the isotope's tabulated quadrupole moment Q (Stone, IAEA, INDC(NDS)-0833, 2021). The gradients are calculated with harder PAW data than usual, which can change the gradients at elements other than Au by about a tenth.", "Spin–orbit coupling is left out, which can move the gradients at and beside Au. In our tests it moved some heavy elements' by next to nothing, and Bi's in Bi₂Se₃ by over half."], "caution": "Some of these results are doubtful; see the notes after them.", "structure": {"cell": {"a": 3.934, "c": 14.376}, "sites": [["Ba", "2a", 0, 0, 0], ["La", "2a", 0, 0, 0.2527], ["Au", "2a", 0, 0, 0.6546]], "relaxed_in": "r²SCAN", "starting_structure": "a calculated one from the Alexandria database"}, "values": {"sites": {"Ba": {"Vzz_1e21_V_per_m2": -4.67, "asymmetry": 0.0, "isotope": "137Ba", "quadrupole_coupling_size_MHz": 26.7, "highest_NQR_line_MHz": 13.3}, "La": {"Vzz_1e21_V_per_m2": 6.1, "asymmetry": 0.0, "isotope": "139La", "quadrupole_coupling_size_MHz": 30.4, "highest_NQR_line_MHz": 6.51}}}, "ground_state": {"method": "r²SCAN", "program": "dft", "energy_above_hull_meV_per_atom": 88, "magnetic_order": "none"}, "notes_on_the_results": {"notes": ["By Löwdin's projections, Au's d orbitals hold 9.59 electrons, and dxy + dx²−y² − (dxz + dyz)/2 − dz² is −0.02, with z along the axis of Vzz. These counts move charge from anions to cations, so they compare only between sites with like neighbours, and to about 0.03 electron. A positive imbalance makes Vzz more positive, but uneven p orbitals, which aren't counted, often outweigh it.", "At Ba and La, a coarser mesh of k-points may change the gradient by up to a quarter, or by 0.04 × 10²¹ V/m² where it is small."]}, "run_times": {"this_property": ["r²SCAN single point with electric field gradients (3 atoms, 9,000 k-points, 800 eV cutoff): 2.2 min on 16 vCPUs (Intel Xeon).", "r²SCAN single point with electric field gradients (3 atoms, 3,888 k-points, 800 eV cutoff): 84 s on 4 vCPUs (AMD EPYC).", "r²SCAN single point (3 atoms, 1,944 k-points): 17 s on 4 vCPUs (AMD EPYC).", "Together these used 42 vCPU-minutes."]}}